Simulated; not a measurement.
{"formula": "Cr(BF4)Cl", "space_group": "C2/m", "property": "refractive index and optical absorption", "method": {"name": "r²SCAN+U+rVV10 by independent particles, moved to HSE06's gap, without excitons, local fields, phonons or spin–orbit coupling", "program": "dft", "known_error": "We have no test on magnets, and in our tests on 54 other crystals with direct gaps over 1.2 eV, it missed the refractive index measured below the gap by 3% on average."}, "notes": ["In a magnet one shift for all transitions is crude, and those within an ion's own shell, which colour many such crystals, are missing. Local fields would lower the index and the absorption most for light polarised perpendicular to its chains.", "The onsets share the error of HSE06's gap. In our tests on 44 magnetic insulators of 3d metals, HSE06 missed the measured gap, mostly an edge of absorption, by 0.7 eV on average, and was usually too wide.", "Coordinates of k are in the reciprocal axes of the conventional cell.", "The remaining notes are on the crystal's structure and ground state.", "In our tests on five chlorides and bromides, the gap in r²SCAN with a U was up to 1.5 eV too narrow. We have tested no fluoride, whose gap may be several eV too narrow.", "r²SCAN+U+rVV10 can choose the wrong magnetic order, or give one to a crystal that really has none."], "caution": "The crystal's structure or ground state is in some doubt; see the notes after the results.", "values": {"refractive_index_at_long_wavelengths": 1.5, "electronic_permittivity": 2.26, "refractive_index_at_589_nm": 1.52, "refractive_index_at_589_nm_by_polarisation": {"along b": 1.46, "at 6° from c": 1.54, "nearly perpendicular to the bc plane": 1.55}, "birefringence_at_long_wavelengths": 0.086, "birefringence_at_589_nm": 0.093, "abbe_number": 61, "onset_of_direct_absorption_at_1_per_μm_eV": 4.4, "onset_above_band_gap_eV": 0.03, "onset_of_direct_absorption_at_10_per_μm_eV": 7.0, "direct_absorption_at_589_nm_per_μm": 0, "efficiency_of_an_ideal_solar_cell_0.5_μm_thick_by_direct_absorption_percent": 0.0}, "structure": {"cell": {"a": 9.12, "b": 7.062, "c": 7.453, "beta": 120.41}, "sites": [["Cr", "4i", 0.2048, 0, 0.1784], ["B", "4i", 0.3883, 0, 0.7027], ["Cl", "4i", 0.0512, 0, 0.8156], ["F", "4i", 0.3521, 0, 0.492], ["F", "4i", 0.4288, 0, 0.1721], ["F", "8j", 0.1755, 0.3388, 0.26]], "relaxed_in": "r²SCAN+U+rVV10 (U = 1 eV on Cr)", "starting_structure": "a calculated one from the Alexandria database"}, "ground_state": {"method": "r²SCAN+U+rVV10", "program": "dft", "energy_above_hull_meV_per_atom": 29, "magnetic_order": "antiferromagnetic"}, "notes_on_the_results": {"notes": ["Every transition is moved up by 1.91 eV, which makes the least direct gap 4.38 eV, as in HSE06. The band gap in HSE06 is 4.36 eV, and without phonons nothing is absorbed between the two.", "The transition across r²SCAN+U+rVV10's least direct gap, at a point near k = (0.01, 0.41, −0.5), is weak: its Kane energy 2|p|²/m is 0.01 eV, as a mean over polarisations. No transition at that point up to 3.0 eV higher has a mean Kane energy of 1 eV.", "Some polarisation reaches 1 per μm at 4.38 eV, and each has done so by 6.53 eV. But they don't all reach it at once until 7.00 eV.", "Up to 11 eV, the mean ε₂, smoothed by 0.1 eV, has 6 peaks, of which the lowest in energy and the most prominent are 1.3 at 7.1 eV, 2.3 at 7.8 eV, 0.78 at 8.4 eV and 2.2 at 9.4 eV.", "The remaining notes are on the crystal's structure and ground state.", "Started from a learned potential's guess instead, DFT relaxes the crystal into another form, with space group C2/m and 14.23 Å³ per atom, which is 18 meV per atom lower, and which the energy above the hull doesn't count."]}, "run_times": {"this_property": ["HSE06 single point with band energies (14 atoms, 36 k-points, bands at 6 k-points, spin-polarised): 23 s on 16 vCPUs (AMD EPYC).", "r²SCAN+U+rVV10 single point with independent-particle optics (14 atoms, 192 k-points, 96-point k-mesh for the optics, 106 bands, k·p interpolation between the k-points, spin-polarised): 61 s on 16 vCPUs (Intel Xeon).", "r²SCAN+U+rVV10 single point with independent-particle optics (14 atoms, 192 k-points, 1 k-point for the optics, 31 empty bands, spin-polarised): 61 s on 16 vCPUs (Intel Xeon).", "Together these used 39 vCPU-minutes."]}}